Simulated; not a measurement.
{"formula": "As2O5", "space_group": "P4_12_12", "property": "relaxed structure and ground state", "method": {"name": "AM05", "program": "VASP 6.6.1", "in_general": "The crystal is relaxed with density functional theory in VASP, a plane-wave PAW code, using AM05, a GGA functional, with spin. DFT starts from a learned potential's guess (PET-MAD or PET-OMat) where that lies near the starting structure, and from the starting structure too where the guess goes far. A few collinear magnetic orders are tried wherever a moment survives, and the relaxation keeps the starting symmetry unless such an order lowers it. All this is at 0 K, for perfectly ordered crystals, without zero-point energy, spin–orbit coupling, a Hubbard U or long-range dispersion forces. VASP gives the energies, forces and stresses, and our own optimiser moves the atoms and the cell, with the stress corrected for the finite cutoff."}, "values": {"volume_Å3_per_atom": 12.4, "density_g_per_cm3": 4.4, "band_gap_eV": 1.8, "least_direct_gap_eV": 1.8, "magnetic_order": "none"}, "structure": {"cell": {"a": 8.647, "c": 4.644}, "sites": [["As", "4a", 0.0974, 0.0974, 0], ["As", "4a", 0.7158, 0.7158, 0], ["O", "4a", 0.4437, 0.4437, 0], ["O", "8b", 0.0245, 0.7548, 0.6742], ["O", "8b", 0.1554, 0.2644, 0.7691]], "relaxed_in": "AM05", "starting_structure": "a measured one from the Crystallography Open Database", "before_relaxation": {"space_group": "P2_12_12_1", "cell": {"a": 4.626, "b": 8.45, "c": 8.646}, "sites": [["As", "4a", 0.116, 0.0326, 0.2836], ["As", "4a", 0.1216, 0.6525, 0.9015], ["O", "4a", 0.05, 0.0061, 0.4743], ["O", "4a", 0.0951, 0.3166, 0.5403], ["O", "4a", 0.1329, 0.1061, 0.7547], ["O", "4a", 0.1683, 0.5155, 0.3324], ["O", "4a", 0.2112, 0.2257, 0.251]]}}, "measured": ["Measured at an unlisted temperature, in space group P2_12_12_1: a = 4.626 Å, b = 8.450 Å and c = 8.646 Å (Jansen, Angewandte Chemie, 1977; COD 9012846). The relaxed volume is 2.7% larger. The relaxed crystal is more symmetric than the measured one: its cell's shape differs by strains of up to 1.4%, and its atoms are displaced by up to 0.21 Å."], "notes_on_the_results": {"notes": ["Relaxed As₂O₅: space group P4_12_12, 28 atoms in the primitive cell, 12.40 Å³ per atom, 4.40 g/cm³", "The crystal began in space group P2_12_12_1 with 28 atoms in the primitive cell, and ended within 0.03 Å of this higher symmetry.", "Neighbours: As1 has 6 O (2 at 1.80, 2 at 1.84 and 2 at 1.87 Å) [AsO₆ octahedron, angles 82 to 97°]. As2 has 4 O (2 at 1.68 and 2 at 1.71 Å) [AsO₄ tetrahedron, angles 99 to 118°]. O1 has 2 As at 1.80 Å (135° apart). O2 has 2 As at 1.71 and 1.84 Å (123° apart). O3 has 2 As at 1.68 and 1.87 Å (133° apart).", "Elemental O couldn't be calculated in AM05, so there is no formation energy.", "Magnetism: no moments survive from a start with parallel spins.", "Band gap (AM05): 1.80 eV, direct, at Γ."]}, "run_times": {"this_calculation": ["VASP, AM05 single point (28 atoms, 16 k-points, spin-polarised, light settings): 22 min on 32 vCPUs (Intel Xeon).", "The learned potential PET-OMat, finite-difference Hessian to precondition DFT's relaxation, 3 runs (28 atoms): 10 to 14 s each on 4 vCPUs (AMD EPYC), summing to 36 s.", "VASP, AM05 relaxation, 3 runs (28 atoms): from 12 min (16 k-points, 3 steps) to 26 min (60 k-points, 3 steps) on 32 vCPUs, summing to 54 min.", "VASP, AM05 single point with band energies (28 atoms, 24 k-points, bands at 56 k-points): 12 min on 32 vCPUs (AMD EPYC).", "Together these used 47 vCPU-hours."]}}